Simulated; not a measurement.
{"formula": "LiHI", "space_group": "Immm", "property": "refractive index and optical absorption", "method": {"name": "r²SCAN+rVV10 by independent particles, moved to HSE06's gap, without excitons, local fields, phonons or spin–orbit coupling", "program": "dft", "known_error": "In our tests on 54 crystals with direct gaps over 1.2 eV, it missed the refractive index measured below the gap by 3% on average, while Abbe numbers were about a quarter too high, and absorption near the edge was often only half the measured."}, "notes": ["Local fields would lower the index and the absorption most for light polarised perpendicular to its layers. In our tests on four layered semiconductors, that index less the one within the layers was 0.2 to 0.6 too high, so a large birefringence may be half the real one, and a small one many times too small or of the wrong sign. If p, d or f levels of I form a band edge, spin–orbit coupling mixes them, which can brighten a weak or forbidden transition, though not one that parity forbids, and can shrink the spread between polarisations.", "The onsets rest on HSE06's gap, which is too narrow in such halides, and leave out excitons, which lower a real edge and so take back part of that error. In our tests on five, that gap lay from 1.5 eV under the measured edge of absorption to 0.3 above it.", "The remaining notes are on the crystal's structure and ground state.", "The gap in r²SCAN+rVV10 is typically 20 to 30% too narrow, by our tests.", "With spin–orbit coupling a gap in r²SCAN+rVV10 is usually too narrow, so it needn't be nearer the real one than the gap without."], "caution": "Some of these results are doubtful; see the notes after them.", "structure": {"cell": {"a": 4.62, "b": 4.69, "c": 14.399}, "sites": [["Li", "4i", 0, 0, 0.2521], ["H", "4g", 0, 0.4205, 0], ["I", "4j", 0.5, 0, 0.1473]], "relaxed_in": "r²SCAN+rVV10", "starting_structure": "a calculated one from the Alexandria database"}, "values": {"refractive_index_at_long_wavelengths": 1.71, "electronic_permittivity": 2.92, "refractive_index_at_589_nm": 1.74, "refractive_index_at_589_nm_by_polarisation": {"along a": 1.75, "along b": 1.76, "along c": 1.73}, "birefringence_at_long_wavelengths": 0.026, "birefringence_at_589_nm": 0.027, "abbe_number": 30, "onset_of_direct_absorption_at_1_per_μm_eV": 5.87, "onset_above_band_gap_eV": 0.25, "onset_of_direct_absorption_at_10_per_μm_eV": 6.48, "direct_absorption_at_589_nm_per_μm": 0, "efficiency_of_an_ideal_solar_cell_0.5_μm_thick_by_direct_absorption_percent": 0.0}, "ground_state": {"method": "r²SCAN+rVV10", "program": "dft", "energy_above_hull_meV_per_atom": 35, "magnetic_order": "none"}, "notes_on_the_results": {"notes": ["Every transition is moved up by 0.49 eV, which makes the least direct gap 5.77 eV, as in HSE06. The band gap in HSE06 is 5.61 eV, and without phonons nothing is absorbed between the two.", "The transition across r²SCAN+rVV10's least direct gap, at Γ, is forbidden or nearly so: its Kane energy 2|p|²/m is under 0.01 eV. The first transition at that point whose mean Kane energy is 1 eV or more lies 0.57 eV higher.", "Some polarisation reaches 1 per μm at 5.81 eV, and at 5.94 eV all of them do, a spread of 0.12 eV. By axis, it is first reached at 5.90 eV along a, 5.94 eV along b and 5.81 eV along c.", "Up to 13 eV, the mean ε₂, smoothed by 0.1 eV, has a peak of 7.6 at 8.5 eV.", "Spin–orbit coupling, which is left out, narrows the least direct gap by 0.27 eV, and may move the onsets by as much.", "The remaining notes are on the crystal's structure and ground state.", "The crystal's relaxation began in space group Cm with 6 atoms in the primitive cell, and ended within 0.03 Å of the higher symmetry of space group Immm.", "Another structure of this formula, one from Alexandria in space group C2/m, lies 6 meV per atom below the crystal."]}, "run_times": {"this_property": ["HSE06 single point with band energies (6 atoms, 32 k-points, bands at 7 k-points): 5 s on 16 vCPUs (AMD EPYC).", "r²SCAN+rVV10 single point with independent-particle optics (6 atoms, 96 k-points, 48-point k-mesh for the optics, 50 bands, k·p interpolation between the k-points): 21 s on 4 vCPUs (AMD EPYC).", "r²SCAN+rVV10 single point with independent-particle optics (6 atoms, 96 k-points, 1 k-point for the optics, 17 empty bands): 17 s on 4 vCPUs (AMD EPYC).", "Together these used 3.9 vCPU-minutes."]}}